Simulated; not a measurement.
{"title": "Dissociative adsorption, on bare RuO₂(110): ZnEt₂ dissociates at its bond to Et", "sort": "dissociative adsorption", "process": "Steps of this sort occur in chemical vapour and atomic layer deposition. These molecules and this surface are one of many combinations that were calculated for comparison, and need not be a working process.", "equation": "ZnEt₂ → ZnEt* + Et*", "notation": "A star marks what is bound to the surface. Et is ethyl.", "surface": "bare RuO₂(110)", "molecules": ["ZnEt₂, diethylzinc (DEZ)"], "series": [{"series": "on several surfaces: ZnEt₂ dissociates at its bond to Et", "what_changes": "the surface", "here": "bare RuO₂(110)"}], "method": {"slab": "The slab was cut from the bulk crystal, with 3 trilayers. The lowest is held at the bulk's places. The cell has r²SCAN+rVV10's own lattice constants. For this record DFT relaxed all but the 36 held atoms of the slab's 108 (Ru₃₆O₇₂), in a periodic cell of 11.25 by 11.25 Å at 112° (1.18 nm²) that is 27.5 Å high.", "dft": "Plane-wave PAW DFT in our DFT code, with a cutoff of 540 eV (around which the plane waves fade out), a 3×3 mesh of k-points centred on Γ, Gaussian smearing of 0.2 eV and a dipole correction. Each gas is one molecule in a box, at the same cutoff. Structures were converged on r²SCAN+rVV10's own forces, to 0.03 eV/Å unless a doubt says otherwise, by our optimiser, in which a learned potential only chooses the next point. Each energy is then a single point with a search for lower electronic states, magnetic ones included. That search keeps the metal's magnetic order.", "search": "Paths were searched with the potential PET-MAD (PET-MAD-S 1.6, learned from r²SCAN without spin), with D3(BJ) added. From 8 choices of reacting atoms it relaxed 224 poses with the bonds half made, tried to climb from 35 of them to saddles, and drove the bonds from 20 other starts, and found 24 paths, repeats included. The choices were of these sorts: with the molecule's Zn brought to an O atom bonded to two Ru, and its C to a Ru atom bonded to five O; with the molecule's Zn brought to an O atom bonded to three Ru, and its C to a Ru atom bonded to five O; over one Ru atom; with the molecule's Zn brought to a Ru atom bonded to five O, and its C to a Ru atom bonded to five O. A second learned potential made 185 further searches for saddles and relaxed 200 poses of the adsorbed gas. 7 of the lowest paths were then tried in DFT. The record gives one that runs downhill from the gas if there is one, and otherwise the lowest, preferring those without side reactions. Each saddle has a negative curvature in DFT, and was followed down on both sides. A lower path, or another reaction altogether, may exist. Any barrier between the gas and the path's start wasn't searched for in DFT.", "zero_point_terms": "They are harmonic, from the vibrations of 17 atoms at and around the reacting bonds, with all the others held. Each is for r²SCAN+rVV10's own states, and needn't suit a method whose value is between others. None is given for a value whose free molecule isn't wholly among those atoms.", "warnings": "The optimiser's points go through the program's interface for dynamics, which can warn of a trajectory's energy whenever the search jumps to an unrelated structure. A real change of electronic state at a given structure shows against its single point, and is then listed as a doubt."}, "known_errors": ["This sort of step missed our check against measurements. Against 10 barriers from the gas to the dissociation of H₂, CH₄ and NH₃ on elemental metals, derived from experiments, r²SCAN+rVV10 was off by 0.34 eV on average (55% of their mean size), and too low in 9. Of 24 differences over 0.3 eV between those cases, r²SCAN+rVV10 had the right sign in 24, and was off by 0.26 eV (35%) on average. Most of the references are for a rigid face, where ours relaxes. That of H₂ on Ru is on the way in from the gas, where ours is a later saddle. No precursor was checked.", "In 97 random steps of this kind, searched with one potential, a second search with twice the tries found a path more than 0.1 eV lower, or one with no barrier, in 16, where barriers averaged 0.9 eV. Three slower ones hadn't ended, and neither search can find a mechanism that wasn't among its routes.", "On our structures, mostly of non-metals, VASP's single points repeated 133 of r²SCAN+rVV10's barriers to 0.008 eV on average (1% of their mean size), and 159 reaction energies to 0.012 eV (1%). A finer k-mesh moved such values by under 0.01 eV on average (under 1%), and by 0.17 eV at most.", "Energies are electronic ones, extrapolated to no smearing, with no zero-point, thermal or entropy terms and no spin–orbit coupling. They hold for this slab and coverage, and the slab's size wasn't varied for this case."], "doubts": ["Some of these results are doubtful; see the notes after them."], "reacting_bonds": {"site_and_mechanism": "over one Ru atom", "bonds_to_break": ["Zn109–C118"], "pairs_that_the_search_drew_together": ["Zn109–Ru81", "C118–Ru81"]}, "outcome": "One saddle was found on the path.", "values": [{"quantity": "barrier", "definition": "The energy of the saddle less that of the path's start.", "eV": {"r²SCAN+rVV10": 0.11, "rev-vdW-DF2": 0.21, "RPBE": 0.37}, "agreement": "The slab's 2 methods with dispersion span 0.10 eV, or 91% of r²SCAN+rVV10's value.", "zero_point_term_to_add_eV": {"r²SCAN+rVV10": -0.01}}, {"quantity": "saddle's energy from the gas", "definition": "The energy of the saddle less that of the reactants apart. It's negative where the saddle lies below the gas's level.", "eV": {"r²SCAN+rVV10": -1.58, "rev-vdW-DF2": -1.15, "RPBE": 0.65}}, {"quantity": "reverse barrier", "definition": "The energy of the saddle less that of the path's end.", "eV": {"r²SCAN+rVV10": 0.92, "rev-vdW-DF2": 0.98, "RPBE": 0.85}, "agreement": "The slab's 2 methods with dispersion span 0.06 eV, or 7% of r²SCAN+rVV10's value.", "zero_point_term_to_add_eV": {"r²SCAN+rVV10": -0.01}}, {"quantity": "largest rise", "definition": "Each method's own largest rise from one state to a later one, between the reactants and the products, among the states that it calculated. In r²SCAN+rVV10 it's from the path's start to the saddle.", "eV": {"r²SCAN+rVV10": 0.11, "rev-vdW-DF2": 0.21, "RPBE": 0.65}, "agreement": "The slab's 2 methods with dispersion span 0.10 eV, or 91% of r²SCAN+rVV10's value.", "zero_point_term_to_add_eV": {"r²SCAN+rVV10": -0.01}}, {"quantity": "adsorption energy", "definition": "The energy of the path's start less that of the reactants apart. It's negative where the gas binds, before it reacts. Only places near the reacting sites were searched.", "eV": {"r²SCAN+rVV10": -1.69, "rev-vdW-DF2": -1.36, "RPBE": 0.28}}, {"quantity": "reaction energy", "definition": "The energy of the path's end less that of the reactants apart. It's negative where the step releases energy. The product is the minimum in which this path ends, and may not be the lowest.", "eV": {"r²SCAN+rVV10": -2.5, "rev-vdW-DF2": -2.13, "RPBE": -0.2}}, {"quantity": "reaction energy to the lowest product found", "definition": "The same equation's energy, to the lowest product of a separate search over sites and conformers, which a learned potential proposed and DFT relaxed. No path to that product was calculated. This case's series take this value. Its route or site, before it relaxed: with the C moved from a cation to an O atom, which reduces the oxide. In it O91 is bonded to Ru85, Ru79 and Ru80; O106 is bonded to C118, Ru88 and Ru86; Zn109 is bonded to O103 and C111; C118 is bonded to H122, H123, O106 and C117.", "eV": {"r²SCAN+rVV10": -3.33, "rev-vdW-DF2": -2.91, "RPBE": -1.13}}], "rate_constants": {"about": "log₁₀ of rates in s⁻¹ over one saddle at one site, by harmonic transition-state theory. Each takes its method's energies, and r²SCAN+rVV10's quantum vibrations of the atoms that the zero-point terms cover, with those under 50 cm⁻¹ raised to that. The spread is that of the methods with dispersion. It isn't the whole error, since tunnelling, other paths, anharmonic motion and the other atoms' entropy are left out. None is given where a barrier is too low for the theory, or from a molecule that the method binds by under 3kT. They haven't been checked against measurements, and aren't rates of growth or etching.", "tables": [{"of": "From the path's start over the saddle. The molecule can desorb instead, so this doesn't rank gases by how readily they react.", "rates": [{"celsius": 100, "log10_per_second": {"r²SCAN+rVV10": 10.4, "rev-vdW-DF2": 9.1, "RPBE": null}, "spread_in_decades": 1.3}, {"celsius": 200, "log10_per_second": {"r²SCAN+rVV10": 10.7, "rev-vdW-DF2": 9.7, "RPBE": null}, "spread_in_decades": 1.0}, {"celsius": 300, "log10_per_second": {"r²SCAN+rVV10": 10.9, "rev-vdW-DF2": 10.0, "RPBE": null}, "spread_in_decades": 0.9}, {"celsius": 400, "log10_per_second": {"r²SCAN+rVV10": 11.0, "rev-vdW-DF2": 10.3, "RPBE": null}, "spread_in_decades": 0.7}]}, {"of": "Backwards from the path's end over the saddle.", "rates": [{"celsius": 100, "log10_per_second": {"r²SCAN+rVV10": -0.2, "rev-vdW-DF2": -0.9, "RPBE": 0.8}, "spread_in_decades": 0.7}, {"celsius": 200, "log10_per_second": {"r²SCAN+rVV10": 2.4, "rev-vdW-DF2": 1.8, "RPBE": 3.2}, "spread_in_decades": 0.6}, {"celsius": 300, "log10_per_second": {"r²SCAN+rVV10": 4.1, "rev-vdW-DF2": 3.6, "RPBE": 4.8}, "spread_in_decades": 0.5}, {"celsius": 400, "log10_per_second": {"r²SCAN+rVV10": 5.3, "rev-vdW-DF2": 4.9, "RPBE": 5.9}, "spread_in_decades": 0.4}]}]}, "notes": ["Where two minima follow each other on the path, the saddle between them wasn't located. They can differ in conformation or in bonding.", "In the potential, 1 of the 24 paths that were found reached the product with no saddle.", "In rev-vdW-DF2 the atoms' moments differ much from r²SCAN+rVV10's in the surface before the step, the path's start, the saddle and the path's end.", "In RPBE the atoms' moments differ much from r²SCAN+rVV10's in the surface before the step, the path's start, the saddle and the path's end."], "states": {"about": "All of these are r²SCAN+rVV10's, unless a key names another method. An atom's number is its place in the cell, and a bonded neighbour is any atom within about 1.3 times the sum of the covalent radii, which at a saddle can be a mere contact. Energies count from the surface before the step, with any arriving gas far away. An imaginary wavenumber is from DFT's curvature along a direction that the optimiser's model gave, so its size is a lower limit. Atoms' moments are Hirshfeld's. Where a molecule has no bound empty level, its LUMO is a state of its box. A d band's centre is taken from 10 eV below the Fermi level to 5 eV above. The dipole is the whole cell's, and is positive where its positive end is on top.", "in_order": [{"state": "the surface before the step", "is": "a minimum", "bonded_neighbours_Å": {"Ru81": "O69 1.85, O100 1.97, O98 1.97, O96 1.97, O93 1.97"}, "bader_charges_e": {"Ru81": 1.73}, "moments_muB": {"cell": 10.12, "Ru81": -0.88}, "work_function_eV": 5.67, "d_band_centres_from_the_fermi_level_eV": {"Ru81": -1.42}, "cell's_moment_by_method_muB": {"r²SCAN+rVV10": 10.1, "rev-vdW-DF2": 6.4, "RPBE": 7.6}, "dipole_e_Å": 0.07}, {"state": "the arriving gas", "is": "a molecule of ZnC₄H₁₀", "lengths_Å": {"Zn109–C118": 1.93}, "bonded_neighbours_Å": {"Zn109": "C118 1.93, C111 1.93", "C118": "H122 1.10, H123 1.10, C117 1.53, Zn109 1.93"}, "bader_charges_e": {"Zn109": 0.78, "C118": -0.31}, "homo_lumo_gap_eV": {"r²SCAN+rVV10": 5.15}}, {"state": "the path's start", "is": "a minimum", "energy_eV": -1.69, "lengths_Å": {"Zn109–C118": 1.98, "Zn109–Ru81": 2.65, "C118–Ru81": 2.72}, "bonded_neighbours_Å": {"Ru81": "O69 1.89, O93 1.97, O100 1.97, O96 2.00, O98 2.00, Zn109 2.65", "Zn109": "C118 1.98, C111 1.98, Ru84 2.65, Ru81 2.65", "C118": "H122 1.09, H123 1.09, C117 1.54, Zn109 1.98"}, "bader_charges_e": {"Ru81": 1.66, "Zn109": 0.91, "C118": -0.36, "sum over the atoms from the gas": 0.34}, "moments_muB": {"cell": 10.17, "Ru81": -0.83, "Zn109": 0.0, "C118": 0.0}, "work_function_eV": 5.06, "dipole_e_Å": 0.48, "other_bonds_since_the_reactants": "Ru84–Zn109 formed"}, {"state": "intermediate 1", "is": "a minimum", "energy_eV": -1.69, "lengths_Å": {"Zn109–C118": 1.98, "Zn109–Ru81": 2.65, "C118–Ru81": 2.71}, "other_bonds_since_the_reactants": "Ru84–Zn109 formed"}, {"state": "the saddle", "is": "a saddle", "energy_eV": -1.58, "lengths_Å": {"Zn109–C118": 2.16, "Zn109–Ru81": 2.75, "C118–Ru81": 2.27}, "imaginary_wavenumber_per_cm": 34, "bonded_neighbours_Å": {"Ru81": "O100 1.96, O93 1.97, O69 1.98, O98 1.99, O96 2.01, C118 2.27", "Zn109": "C111 1.97, C118 2.16, O96 2.02", "C118": "H122 1.09, H123 1.10, C117 1.55, Zn109 2.16, Ru81 2.27"}, "bader_charges_e": {"Ru81": 1.67, "Zn109": 1.02, "C118": -0.37, "sum over the atoms from the gas": 0.47}, "moments_muB": {"cell": 10.07, "Ru81": -1.0, "Zn109": 0.0, "C118": 0.0}, "work_function_eV": 4.9, "dipole_e_Å": 0.58, "other_bonds_since_the_reactants": "O96–Zn109 formed"}, {"state": "the path's end", "is": "a minimum", "energy_eV": -2.5, "lengths_Å": {"Zn109–C118": 3.88, "Zn109–Ru81": 4.33, "C118–Ru81": 2.1}, "bonded_neighbours_Å": {"Ru81": "O100 1.97, O93 1.97, O96 1.98, O98 1.98, O69 2.10, C118 2.10", "Zn109": "O108 1.82, C111 1.93, Ru84 2.87", "C118": "H122 1.09, H123 1.09, C117 1.51, Ru81 2.10"}, "bader_charges_e": {"Ru81": 1.72, "Zn109": 0.98, "C118": -0.17, "sum over the atoms from the gas": 0.62}, "moments_muB": {"cell": 9.22, "Ru81": -1.35, "Zn109": 0.0, "C118": 0.0}, "work_function_eV": 4.89, "dipole_e_Å": 0.59, "other_bonds_since_the_reactants": "Ru84–Zn109 and O108–Zn109 formed"}]}, "structures": {"about": "Positions in Å of the reacting groups and the atoms that hold them, with the vacuum along +z. The slab is periodic in its plane, so two bonded atoms may be printed a cell apart. The minima and saddles are r²SCAN+rVV10's.", "the path's start": "O69 5.32 7.84 11.59; Ru81 5.34 7.82 13.49; Ru84 2.71 9.59 13.50; O93 7.31 7.95 13.57; O96 4.71 9.71 13.61; O98 3.35 7.70 13.59; O100 5.95 5.95 13.57; O108 4.52 12.19 14.77; Zn109 3.97 8.61 15.62; C110 2.69 10.80 17.04; C111 2.34 9.59 16.17; H112 1.86 11.05 17.70; H113 3.57 10.62 17.67; H114 2.92 11.67 16.43; H115 1.44 9.78 15.59; H116 2.03 8.73 16.78; C117 6.11 8.47 17.32; C118 5.57 7.59 16.18; H119 5.33 8.76 18.04; H120 6.88 7.93 17.89; H121 6.56 9.39 16.94; H122 6.41 7.27 15.58; H123 5.10 6.67 16.54", "the saddle": "O69 5.32 7.84 11.60; Ru81 5.33 7.80 13.58; Ru84 2.70 9.58 13.45; O93 7.30 7.94 13.63; O96 4.72 9.72 13.62; O98 3.35 7.70 13.60; O100 5.94 5.94 13.56; O108 4.51 12.17 14.78; Zn109 4.31 9.41 15.57; C110 2.23 11.05 16.94; C111 2.53 9.68 16.36; H112 1.31 11.03 17.53; H113 3.03 11.41 17.59; H114 2.10 11.81 16.16; H115 1.69 9.31 15.75; H116 2.60 8.91 17.14; C117 6.22 8.46 16.83; C118 5.42 7.58 15.84; H119 5.82 9.47 17.04; H120 6.28 7.97 17.81; H121 7.23 8.64 16.46; H122 5.99 6.66 15.71; H123 4.48 7.22 16.28", "the path's end": "O69 5.32 7.85 11.59; Ru81 5.31 7.82 13.69; Ru84 2.74 9.54 13.41; O93 7.28 7.96 13.72; O96 4.71 9.71 13.69; O98 3.33 7.69 13.61; O100 5.91 5.95 13.63; O108 4.52 12.21 14.91; Zn109 3.36 11.09 15.75; C110 0.56 10.88 16.28; C111 1.86 10.09 16.44; H112 -0.31 10.23 16.14; H113 0.37 11.52 17.14; H114 0.59 11.64 15.46; H115 1.79 9.11 15.96; H116 2.07 9.88 17.49; C117 5.82 8.70 16.64; C118 5.14 7.65 15.78; H119 5.46 9.71 16.43; H120 5.61 8.49 17.70; H121 6.90 8.72 16.51; H122 5.53 6.65 16.00; H123 4.06 7.62 15.96"}, "notes_on_the_results": {"doubts": ["This slab's lowest state is magnetic in r²SCAN+rVV10, and more weakly so in RPBE, which wasn't checked against a measurement.", "The program warned of the lowest product in rev-vdW-DF2 (changed order).", "The program warned of the lowest product in RPBE (changed order).", "Another proposed path, which might be lower, came to nothing in DFT. It reacted in another way first."]}, "run_times": ["search for the step's paths with the learned potential PET-MAD and D3(BJ) (123 atoms): 3,731 s on 16 vCPUs (Intel Xeon).", "first guesses at the step's saddles with the learned potential PET-MAD and D3(BJ) (123 atoms): 464 s on 16 vCPUs (AMD EPYC).", "searches for saddles and their ends with a learned potential, and not DFT, 3 runs (123 atoms): 64 to 458 s each on one shared H100.", "turning groups about their bonds, with no energies: 2 s on 4 vCPUs (Intel Xeon).", "relaxations with a learned potential, and not DFT, 2 runs (123 atoms): 47 to 78 s each on one shared H100.", "checks of the proposed structures with the learned potential PET-MAD and D3(BJ), 2 runs (123 atoms): 25 to 353 s each on 8 vCPUs (AMD EPYC).", "r²SCAN+rVV10 relaxation in our DFT code, with the learned potential PET-MAD choosing the steps, 11 runs (108 to 123 atoms): 560 to 2,339 s each on 32 vCPUs (AMD EPYC, Intel Xeon).", "r²SCAN+rVV10 single point in our DFT code, with a search for lower electronic states, 15 runs (108 to 123 atoms): 364 to 1,134 s each on 32 vCPUs (AMD EPYC, Intel Xeon).", "r²SCAN+rVV10 relaxation of a molecule in our DFT code, with the learned potential PET-MAD choosing the steps (15 atoms): 30 s on 8 vCPUs (AMD EPYC).", "r²SCAN+rVV10 single point of a molecule in our DFT code, with a search for lower electronic states (15 atoms): 37 s on 8 vCPUs (AMD EPYC).", "r²SCAN+rVV10 search for saddles and their ends in our DFT code, with the learned potential PET-MAD choosing the steps (123 atoms): 22,778 s on 32 vCPUs (AMD EPYC).", "search for the lowest product with the learned potential PET-MAD and D3(BJ) (123 atoms): 932 s on 16 vCPUs (AMD EPYC).", "relaxations with the learned potential PET-MAD and D3(BJ) (123 atoms): 88 s on 16 vCPUs (AMD EPYC).", "rev-vdW-DF2 single point in our DFT code, with a search for lower electronic states, 2 runs (108 to 123 atoms): 544 to 843 s each on 32 vCPUs (AMD EPYC, AMD EPYC 9755).", "RPBE single point in our DFT code, with a search for lower electronic states, 2 runs (108 to 123 atoms): 705 to 1,221 s each on 32 vCPUs (AMD EPYC 9755, Intel Xeon).", "rev-vdW-DF2 single point of a molecule in our DFT code, with a search for lower electronic states (15 atoms): 21 s on 8 vCPUs (AMD EPYC).", "RPBE single point of a molecule in our DFT code, with a search for lower electronic states (15 atoms): 12 s on 8 vCPUs (AMD EPYC).", "rev-vdW-DF2 single points on 3 structures in our DFT code, with a search for lower electronic states (123 atoms): 1,004 s on 32 vCPUs (AMD EPYC).", "RPBE single points on 3 structures in our DFT code, with a search for lower electronic states (123 atoms): 796 s on 32 vCPUs (AMD EPYC).", "r²SCAN+rVV10 force constants by finite differences in our DFT code, 4 runs (108 to 123 atoms): 3,486 to 7,795 s each on 32 vCPUs (AMD EPYC, Intel Xeon).", "r²SCAN+rVV10 force constants by finite differences in our DFT code (15 atoms): 362 s on 8 vCPUs (AMD EPYC)."]}